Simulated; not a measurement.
{"formula": "C13H12O5", "space_group": "P2_1", "property": "electric field gradients and quadrupole couplings", "method": {"name": "r²SCAN+rVV10", "program": "dft", "known_error": "In our tests on 74 crystals, 83 quadrupole couplings of various elements lay typically 10% from the measured ones, and within 25% four times in five, though small ones can be far off."}, "notes": ["The gradients are for atoms at rest. Vzz is the tensor's principal value of largest size. A coupling is the size of eQVzz/h, for the isotope's tabulated quadrupole moment Q (Stone, IAEA, INDC(NDS)-0833, 2021). A site's number counts its element's sites in the structure's order.", "Our tests had no ²H. Where water or a CH₃, NH₃ or NH₄ group turns, a measured coupling is an average, and can be far smaller.", "The remaining notes are on the crystal's structure and ground state.", "In a crystal of molecules, the gap in r²SCAN+rVV10 was typically 35 to 45% narrower than by G₀W₀ in our tests."], "caution": "Some of these results are doubtful; see the notes after them.", "values": {"sites": {"C1": {"Vzz_1e21_V_per_m2": 2.42, "asymmetry": 0.26}, "C2": {"Vzz_1e21_V_per_m2": 3.97, "asymmetry": 0.41}, "C3": {"Vzz_1e21_V_per_m2": 2.82, "asymmetry": 0.12}, "C4": {"Vzz_1e21_V_per_m2": 3.38, "asymmetry": 0.96}, "C5": {"Vzz_1e21_V_per_m2": 2.29, "asymmetry": 0.79}, "C6": {"Vzz_1e21_V_per_m2": 4.17, "asymmetry": 0.33}, "C7": {"Vzz_1e21_V_per_m2": 3.18, "asymmetry": 0.07}, "C8": {"Vzz_1e21_V_per_m2": 2.47, "asymmetry": 0.73}, "C9": {"Vzz_1e21_V_per_m2": 2.85, "asymmetry": 0.1}, "C10": {"Vzz_1e21_V_per_m2": 3.06, "asymmetry": 0.06}, "C11": {"Vzz_1e21_V_per_m2": 2.98, "asymmetry": 0.16}, "C12": {"Vzz_1e21_V_per_m2": 5.39, "asymmetry": 0.05}, "C13": {"Vzz_1e21_V_per_m2": -3.67, "asymmetry": 0.76}, "H1": {"Vzz_1e21_V_per_m2": 2.85, "asymmetry": 0.01, "isotope": "2H", "quadrupole_coupling_size_MHz": 0.197, "highest_NQR_line_MHz": 0.148}, "H2": {"Vzz_1e21_V_per_m2": 2.81, "asymmetry": 0.07, "isotope": "2H", "quadrupole_coupling_size_MHz": 0.194, "highest_NQR_line_MHz": 0.149}, "H3": {"Vzz_1e21_V_per_m2": 2.53, "asymmetry": 0.04, "isotope": "2H", "quadrupole_coupling_size_MHz": 0.175, "highest_NQR_line_MHz": 0.133}, "H4": {"Vzz_1e21_V_per_m2": 2.87, "asymmetry": 0.05, "isotope": "2H", "quadrupole_coupling_size_MHz": 0.198, "highest_NQR_line_MHz": 0.151}, "H5": {"Vzz_1e21_V_per_m2": 3.56, "asymmetry": 0.15, "isotope": "2H", "quadrupole_coupling_size_MHz": 0.246, "highest_NQR_line_MHz": 0.193}, "H6": {"Vzz_1e21_V_per_m2": 2.86, "asymmetry": 0.04, "isotope": "2H", "quadrupole_coupling_size_MHz": 0.198, "highest_NQR_line_MHz": 0.15}, "H7": {"Vzz_1e21_V_per_m2": 2.9, "asymmetry": 0.06, "isotope": "2H", "quadrupole_coupling_size_MHz": 0.2, "highest_NQR_line_MHz": 0.153}, "H8": {"Vzz_1e21_V_per_m2": 2.88, "asymmetry": 0.05, "isotope": "2H", "quadrupole_coupling_size_MHz": 0.199, "highest_NQR_line_MHz": 0.152}, "H9": {"Vzz_1e21_V_per_m2": 2.88, "asymmetry": 0.06, "isotope": "2H", "quadrupole_coupling_size_MHz": 0.199, "highest_NQR_line_MHz": 0.153}, "H10": {"Vzz_1e21_V_per_m2": 2.75, "asymmetry": 0.08, "isotope": "2H", "quadrupole_coupling_size_MHz": 0.19, "highest_NQR_line_MHz": 0.147}, "H11": {"Vzz_1e21_V_per_m2": 2.75, "asymmetry": 0.1, "isotope": "2H", "quadrupole_coupling_size_MHz": 0.19, "highest_NQR_line_MHz": 0.147}, "H12": {"Vzz_1e21_V_per_m2": 2.7, "asymmetry": 0.1, "isotope": "2H", "quadrupole_coupling_size_MHz": 0.187, "highest_NQR_line_MHz": 0.145}, "O1": {"Vzz_1e21_V_per_m2": -17.0, "asymmetry": 0.97, "Vzz_axis": "at 90° to the line to its nearest atom, an H", "isotope": "17O", "quadrupole_coupling_size_MHz": 10.5, "highest_NQR_line_MHz": 2.8}, "O2": {"Vzz_1e21_V_per_m2": 15.3, "asymmetry": 0.31, "Vzz_axis": "at 33° to its shortest bond (to C)", "isotope": "17O", "quadrupole_coupling_size_MHz": 9.45, "highest_NQR_line_MHz": 2.78}, "O3": {"Vzz_1e21_V_per_m2": -14.7, "asymmetry": 0.03, "Vzz_axis": "at 90° to its shortest bond (to C)", "isotope": "17O", "quadrupole_coupling_size_MHz": 9.09, "highest_NQR_line_MHz": 2.73}, "O4": {"Vzz_1e21_V_per_m2": 14.9, "asymmetry": 0.58, "Vzz_axis": "at 38° to its shortest bond (to C)", "isotope": "17O", "quadrupole_coupling_size_MHz": 9.21, "highest_NQR_line_MHz": 2.61}, "O5": {"Vzz_1e21_V_per_m2": -13.8, "asymmetry": 0.27, "Vzz_axis": "at 88° to its shortest bond (to C)", "isotope": "17O", "quadrupole_coupling_size_MHz": 8.55, "highest_NQR_line_MHz": 2.53}}}, "structure": {"cell": {"a": 7.396, "b": 5.693, "c": 13.209, "beta": 102.39}, "sites": [["C", "2a", 0.0726, 0, 0.2876], ["C", "2a", 0.0932, 0.1867, 0.4668], ["C", "2a", 0.1133, 0.2313, 0.1295], ["C", "2a", 0.1389, 0.5217, 0.7467], ["C", "2a", 0.1484, 0.0269, 0.1889], ["C", "2a", 0.1507, 0.1961, 0.3656], ["C", "2a", 0.1706, 0.2491, 0.0363], ["C", "2a", 0.2432, 0.1698, 0.5434], ["C", "2a", 0.2458, 0.8439, 0.1554], ["C", "2a", 0.2655, 0.0645, 0.0022], ["C", "2a", 0.3049, 0.8636, 0.0626], ["C", "2a", 0.3898, 0.7855, 0.7787], ["C", "2a", 0.4059, 0.1647, 0.4973], ["H", "2a", 0.0495, 0.6969, 0.526], ["H", "2a", 0.0366, 0.3751, 0.1541], ["H", "2a", 0.1195, 0.3681, 0.329], ["H", "2a", 0.138, 0.4061, 0.9895], ["H", "2a", 0.237, 0.7654, 0.3685], ["H", "2a", 0.2498, 0.1641, 0.6258], ["H", "2a", 0.2736, 0.6853, 0.2013], ["H", "2a", 0.3059, 0.0794, 0.9284], ["H", "2a", 0.3807, 0.7198, 0.0374], ["H", "2a", 0.4049, 0.9752, 0.7778], ["H", "2a", 0.4355, 0.7151, 0.8566], ["H", "2a", 0.4658, 0.7014, 0.7267], ["O", "2a", 0.1069, 0.778, 0.3333], ["O", "2a", 0.1936, 0.7435, 0.7423], ["O", "2a", 0.2402, 0.3584, 0.7769], ["O", "2a", 0.3485, 0.1696, 0.3924], ["O", "2a", 0.4301, 0.6566, 0.4631]], "relaxed_in": "r²SCAN+rVV10", "starting_structure": "a measured one from the Crystallography Open Database"}, "ground_state": {"method": "r²SCAN+rVV10", "program": "dft", "energy_above_hull_meV_per_atom": 239, "magnetic_order": "none"}, "notes_on_the_results": {"notes": ["By Löwdin's projections, O1's p orbital along the axis of Vzz holds 1.91 electrons, and the two across it 1.49 each on average; O2's p orbital along the axis of Vzz holds 1.28 electrons, and the two across it 1.70 each on average; O4's p orbital along the axis of Vzz holds 1.27 electrons, and the two across it 1.70 each on average. These counts move charge from anions to cations, so they compare only between sites with like neighbours, and to about 0.03 electron. In our tests such counts followed large changes of a gradient, but not always those of about 10%.", "Where the asymmetry is near 1, Vzz's sign and axis say little."]}, "run_times": {"this_property": ["r²SCAN+rVV10 single point with electric field gradients (60 atoms, 80 k-points): 25 s on 16 vCPUs (Intel Xeon).", "r²SCAN+rVV10 single point (60 atoms, 80 k-points): 41 s on 16 vCPUs (Intel Xeon).", "Together these used 18 vCPU-minutes."]}}